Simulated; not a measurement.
{"formula": "BiCuW2O8", "space_group": "P-1", "property": "point defect", "of": {"defect": "N on O's site", "site": ["O", "2i", 0.4608, 0.2968, 0.5227]}, "method": {"name": "HSE06 supercell at one k-point, with the atoms held where r²SCAN left them after a search in PBEsol, and corrected for its size", "program": "VASP 6.6.1, with our DFT code for the band gap and the permittivities, and pydefect 0.10.1 for the correction", "known_error": "Only two deep acceptors' levels were checked, which were 0.06 and 0.13 eV deeper than measured; it binds localised holes less deeply than our study in r²SCAN, by up to 2 eV in the widest gaps."}, "notes": ["Only the nearest neighbours are listed, so longer bonds may be left out.", "The remaining notes are on the crystal's structure and ground state.", "A measured crystal that otherwise matches it is reported with a distortion to a lower symmetry, which the calculated one lacks.", "r²SCAN binds monovalent Cu in oxides too weakly against divalent Cu and the metal, by about 0.1 eV for each Cu atom in our test against measurement. So it makes Cu₂O unstable against CuO and Cu, though the real one is stable.", "r²SCAN puts Cu's and Ag's filled d levels too high, so such a compound's gap is typically 0.8 to 1.5 eV too narrow, and can close.", "With spin–orbit coupling a gap in r²SCAN is usually too narrow, so it needn't be nearer the real one than the gap without."], "caution": "Some of these results are doubtful; see the notes after them.", "values": {"host_band_gap_eV": 2.35, "stable_charges": [0, -1], "further_charges_may_be_stable": true, "transition_levels": [{"charges": "0/-1", "above_valence_band_eV": 0.59, "below_conduction_band_eV": 1.76}]}, "structure": {"cell": {"a": 5.01, "b": 6.052, "c": 6.161, "alpha": 109.45, "beta": 92.08, "gamma": 112.49}, "sites": [["Bi", "1a", 0, 0, 0], ["Cu", "1f", 0.5, 0, 0.5], ["W", "2i", 0.2443, 0.4767, 0.6667], ["O", "2i", 0.003, 0.254, 0.7759], ["O", "2i", 0.032, 0.6899, 0.6623], ["O", "2i", 0.4608, 0.2968, 0.5227], ["O", "2i", 0.4965, 0.7255, 0.9244]], "relaxed_in": "r²SCAN", "starting_structure": "a measured one from the Crystallography Open Database"}, "ground_state": {"method": "r²SCAN", "program": "our DFT code", "energy_above_hull_meV_per_atom": 28, "magnetic_order": "none"}, "notes_on_the_results": {"notes": ["Charges from +1 to −1 were calculated, in a supercell of 60 atoms whose images lie 9.5 Å apart. There, at one mean-value k-point, away from Γ, VASP relaxed ten defect structures with PBEsol, and then, with r²SCAN, the best at each charge that the defect held. A relaxation stops, often at its first step in the second functional, once it is predicted to gain under 4 meV more in the first or 8 meV in the second, and that gain is counted. One that runs out of steps may have up to 50 meV left. The size correction (after Kumagai and Oba) uses a static permittivity of 20 to 78 by axis. Of three sites it is on the one that is lowest at a charge of −1, by 0.17 and 0.28 eV in PBEsol. Its other charges were started only there, and on another site its levels may differ. Of the eight sites that O has, only three were calculated.", "VASP then ran HSE06 on two of the defect's structures and on the perfect cell, with the atoms held. Those are the states that were stable in r²SCAN or might become so, and the hybrid hasn't tested any other charge. The valence-band top is the perfect cell's highest level, moved by r²SCAN's step from its k-point to the true top, and the gap of 2.3 eV is HSE06's by our DFT code. These values leave out spin–orbit coupling, which narrows the ground state's gap by 0.41 eV.", "As the Fermi level rises through the gap, the defect's charge goes from 0 to −1. (0/−1) lies 0.59 eV above the valence-band top and 1.76 eV below the conduction-band bottom. No positive state was found to be stable in the gap (but no starting structure put a second hole into the first one's distortion).", "Counting from the valence-band top, the study from r²SCAN's energies, in the same gap, has (0/−1) at 0.57 eV. That study's energy at a charge of 0 isn't plain r²SCAN's, whose self-interaction tends to spread a carrier. The trapped hole's energy is taken from its orbital, as calculated in the same structure without that carrier.", "At a charge of −1, it has 1 Cu at 1.81 Å and 2 W at 1.81 to 2.16 Å, where O had 1 Cu at 1.84 Å and 2 W at 1.87 to 2.25 Å. At a charge of 0, with one unpaired electron and 70% of the atoms' spin on one Cu, it has 1 Cu at 1.82 Å and 2 W at 1.82 to 2.13 Å, where O had 1 Cu at 1.84 Å and 2 W at 1.87 to 2.25 Å.", "At a charge of 0, HSE06 leaves a force of 1.3 eV/Å, net of any in the perfect cell, on an atom, so that state might gain up to some tenths of an eV by relaxing. At a charge of 0 a carrier has a wide orbital, which in so small a cell gains up to 0.16 eV too much by exchange with itself, so it may be bound that much less. With self-interaction taken out, the study in r²SCAN traps a hole 0.57 eV from the valence-band top, at a charge of 0. Methods can differ by half an eV or more on such a carrier, even on one structure.", "The remaining notes are on the crystal's structure and ground state.", "The crystal's relaxation began in space group P1 with 12 atoms in the primitive cell, and ended within 0.03 Å of the higher symmetry of space group P-1."]}, "run_times": {"this_property": ["Our DFT code, r²SCAN single point (12 atoms, 64 k-points): 11 s on 4 vCPUs (AMD EPYC).", "Our DFT code, r²SCAN single point (12 atoms, 240 k-points): 10 s on 16 vCPUs (AMD EPYC).", "Our DFT code, HSE06 single point with band energies (12 atoms, 120 k-points, bands at 5 k-points): 4.8 min on 16 vCPUs (AMD EPYC).", "Our DFT code, r²SCAN single point with band energies (12 atoms, 120 k-points, bands at 4 k-points): 25 s on 4 vCPUs (AMD EPYC).", "Our DFT code, r²SCAN DFPT Γ-point phonons, permittivity and Born charges with their ground state (12 atoms, 150 k-points, further k-points of its own for the field's response): 81 s on 16 vCPUs (AMD EPYC).", "pydefect, finite-size charge corrections, 14 runs: 2 to 4 s each on 4 vCPUs, summing to 39 s.", "Its runs, timed or not, include those on the perfect crystal, and the semilocal search for the defect's structures."]}}